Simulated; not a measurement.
{"formula": "NdSbTe", "space_group": "P4/nmm", "property": "Bader charges", "method": {"name": "r²SCAN+rVV10, with Bader's analysis of the density", "program": "our DFT code", "known_error": "In our tests on ten compounds of lanthanides with 4f in the core, our DFT code's charge on the lanthanide was 0.03 to 0.08 e higher than VASP's, and no other element's differed by more."}, "notes": ["A Bader charge is not an oxidation state: in a salt it's usually smaller, and in an alloy it also counts how the atoms share the space.", "Our own script averages the atoms' charges, and gives any maximum of the density on a bond between two like atoms of a non-metal or metalloid to those atoms.", "Electrons between the atoms, as in an electride, count as an atom's unless the density has a maximum there.", "The values leave out spin–orbit coupling.", "The remaining notes are on the crystal's structure and ground state.", "Nd is calculated as trivalent, with its 4f electrons held in the core, so their moment and levels are left out. Its PAW file is pslibrary's, regenerated with an added f projector that was set by agreement with VASP.", "The ground state's values with spin–orbit coupling are our DFT code's without it, plus the changes that VASP finds in r²SCAN, since our DFT code can't add it with our PAW files that hold 4f electrons in the core."], "structure": {"origin_choice": 2, "cell": {"a": 4.32, "c": 9.549}, "sites": [["Nd", "2c", 0.25, 0.25, 0.2757], ["Sb", "2a", 0.75, 0.25, 0], ["Te", "2c", 0.25, 0.25, 0.6234]], "relaxed_in": "r²SCAN+rVV10", "starting_structure": "a calculated one from the Materials Project"}, "values": {"mean_charges_e": {"Nd": 1.65, "Sb": -0.52, "Te": -1.13}, "mean_basin_volumes_Å3": {"Nd": 20.5, "Sb": 30.9, "Te": 37.6}}, "ground_state": {"method": "r²SCAN+rVV10", "program": "our DFT code", "energy_above_hull_meV_per_atom": 0, "magnetic_order_without_4f_moments": "none"}, "run_times": {"this_property": ["Our DFT code, r²SCAN+rVV10 single point with Bader charges (6 atoms, 216 k-points): 16 s on 4 vCPUs (AMD EPYC)."]}}